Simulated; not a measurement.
{"formula": "NbMn4Al", "space_group": "F-43m", "property": "orbital make-up of the electronic states", "method": {"name": "r²SCAN, with Löwdin's projections of the states", "program": "our DFT code", "known_error": "In our tests on 61 crystals, our DFT code and VASP agreed within 0.05 eV on a centre and 1 point on a share nine times in ten, but another choice of orbitals often changes a share by 10 to 60% of itself, and typically moves a centre by 0.1 eV, or by 0.3 for an early metal's d and 0.7 for a metal's p."}, "notes": ["Our DFT code projects the states on free atoms' orbitals, made orthogonal by Löwdin's method, and our own script averages over energy, so counts and shares are approximate.", "A shell's centre is the mean energy of the middle 80% of its filled states, over all its element's atoms, and its marks are the means around their 10% and 90% points. Its count includes its share of the bonds, so a formally empty shell has one too.", "Energies are from the Fermi level, and states are counted down to −12 eV, or −17 for Nb 4d and Al 3p. A shell may have gaps between its marks, so its centre is a mean and needn't be a level. Weight in a distant band can pull a mark far out, and the centre too.", "Densities of states are of both spins, and are converged to about 5%, except beside narrow peaks and in dips. Those at the Fermi level are averaged over about 0.1 eV, so beside a steep edge they take in its tail.", "The rest of the states lies in shells that aren't named, such as most elements' outer s, or in no orbital, as between the atoms. Most metals' empty p shells aren't projected on, so their neighbours' counts and shares take in part of that weight.", "The remaining notes are on the crystal's structure and ground state.", "r²SCAN can give a metal moments that are too large, or that the real one lacks, and can choose the wrong order."], "caution": "The crystal's structure or ground state is in some doubt; see the notes after the results.", "values": {"filled_shells": {"Nb 4d": {"electrons_per_atom": 4.4, "centre_eV": -2.4, "lower_mark_eV": -4.8, "upper_mark_eV": -0.7}, "Mn 3d": {"electrons_per_atom": 5.9, "centre_eV": -2.37, "lower_mark_eV": -4.2, "upper_mark_eV": -0.8}, "Al 3p": {"electrons_per_atom": 2.6, "centre_eV": -3.5, "lower_mark_eV": -5.7, "upper_mark_eV": -1.0}}, "states_at_the_fermi_level_per_eV_per_atom": 0.81, "mean_states_per_eV_per_atom_in_ranges_from_the_fermi_level": {"−1.5 to 0 eV": 1.02, "−0.3 to 0 eV": 0.64, "0 to 0.3 eV": 0.82, "0 to 1.5 eV": 0.9}, "shares_at_the_fermi_level_percent": {"Mn 3d": 68, "Nb 4d": 13, "Al 3p": 7, "the rest": 11}, "states_at_the_fermi_level_per_eV_per_atom_of_its_element": {"Nb 4d": 0.65, "Mn 3d": 0.83, "Al 3p": 0.35}}, "structure": {"cell": {"a": 6.858}, "sites": [["Nb", "4a", 0, 0, 0], ["Mn", "16e", 0.6236, 0.6236, 0.6236], ["Al", "4c", 0.25, 0.25, 0.25]], "relaxed_in": "r²SCAN", "starting_structure": "a calculated one from the Alexandria database"}, "ground_state": {"method": "r²SCAN", "program": "our DFT code", "energy_above_hull_meV_per_atom": 86, "magnetic_order": "antiferromagnetic"}, "notes_on_the_results": {"notes": ["Within 1.5 eV of the Fermi level the density of states, per eV and atom and averaged over about 0.1 eV, is highest (1.66) at −1.35 eV. Within 1.5 eV of the Fermi level it is lowest (0.45) at −0.60 eV.", "The remaining notes are on the crystal's structure and ground state.", "In its magnetic order, a distortion strains the crystal by up to 0.6% and shifts atoms by up to 0.04 Å, which is averaged out in the structure that is given."]}, "run_times": {"this_property": ["Our DFT code, r²SCAN single point with density of states (12 atoms, 245 k-points, 1,960-point k-mesh for the density of states, spin-polarised): 26 s on 16 vCPUs (AMD EPYC)."]}}